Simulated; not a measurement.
{"formula": "Y2NiPt", "space_group": "Amm2", "property": "orbital make-up of the electronic states", "method": {"name": "r²SCAN, with Löwdin's projections of the states", "program": "our DFT code", "known_error": "In our tests on 61 crystals, our DFT code and VASP agreed within 0.05 eV on a centre and 1 point on a share nine times in ten, but another choice of orbitals often changes a share by 10 to 60% of itself, and typically moves a centre by 0.1 eV, or by 0.3 for an early metal's d and 0.7 for a metal's p."}, "notes": ["Our DFT code projects the states on free atoms' orbitals, made orthogonal by Löwdin's method, and our own script averages over energy, so counts and shares are approximate.", "A shell's centre is the mean energy of the middle 80% of its filled states, over all its element's atoms, and its marks are the means around their 10% and 90% points. Its count includes its share of the bonds, so a formally empty shell has one too.", "Energies are from the Fermi level, and states are counted down to −12 eV, or −17 for Y 4d. A shell may have gaps between its marks, so its centre is a mean and needn't be a level. Weight in a distant band can pull a mark far out, and the centre too.", "Densities of states are of both spins, and are converged to about 5%, except beside narrow peaks and in dips. Those at the Fermi level are averaged over about 0.1 eV, so beside a steep edge they take in its tail.", "The rest of the states lies in shells that aren't named, such as most elements' outer s, or in no orbital, as between the atoms. Most metals' empty p shells aren't projected on, so their neighbours' counts and shares take in part of that weight.", "The d shell of Y is wide enough to take in part of the neighbours' states, so its weight in the filled states and at the Fermi level can be too high.", "These states are calculated without spin–orbit coupling, which would split Pt 5d."], "structure": {"cell": {"a": 4.254, "b": 3.846, "c": 10.377}, "sites": [["Y", "2a", 0, 0, 0], ["Y", "2b", 0.5, 0, 0.2813], ["Ni", "2a", 0, 0, 0.7185], ["Pt", "2b", 0.5, 0, 0.5653]], "relaxed_in": "r²SCAN", "starting_structure": "a calculated one from the Alexandria database"}, "values": {"filled_shells": {"Y 4d": {"electrons_per_atom": 2.0, "centre_eV": -2.33, "lower_mark_eV": -4.5, "upper_mark_eV": -0.3}, "Ni 3d": {"electrons_per_atom": 8.9, "centre_eV": -1.55, "lower_mark_eV": -2.7, "upper_mark_eV": -1.1}, "Pt 5d": {"electrons_per_atom": 9.0, "centre_eV": -3.73, "lower_mark_eV": -4.4, "upper_mark_eV": -2.2}}, "states_at_the_fermi_level_per_eV_per_atom": 0.73, "mean_states_per_eV_per_atom_in_ranges_from_the_fermi_level": {"−1.5 to 0 eV": 1.16, "−0.3 to 0 eV": 0.74, "0 to 0.3 eV": 0.66, "0 to 1.5 eV": 0.83}, "shares_at_the_fermi_level_percent": {"Y 4d": 58, "Ni 3d": 13, "Pt 5d": 5, "the rest": 24}, "states_at_the_fermi_level_per_eV_per_atom_of_its_element": {"Y 4d": 0.85, "Ni 3d": 0.37, "Pt 5d": 0.14}}, "ground_state": {"method": "r²SCAN", "program": "our DFT code", "energy_above_hull_meV_per_atom": 0, "magnetic_order": "none"}, "notes_on_the_results": {"notes": ["Within 1.5 eV of the Fermi level the density of states, per eV and atom and averaged over about 0.1 eV, is highest (3.26) at −1.40 eV. It stays above half of that from −1.88 to −1.12 eV, which reaches beyond those 1.5 eV. Within 1.5 eV of the Fermi level it is lowest (0.22) at −0.90 eV."]}, "run_times": {"this_property": ["Our DFT code, r²SCAN single point with density of states (4 atoms, 800 k-points, 5,184-point k-mesh for the density of states): 27 s on 16 vCPUs (AMD EPYC)."]}}